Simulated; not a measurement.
{"formula": "MgZn7O8", "space_group": "P3m1", "property": "point defect", "of": {"defect": "Li on Mg's site"}, "method": {"name": "r²SCAN supercell at one k-point, searched from several starting structures in PBEsol, corrected for its size, and set against HSE06's band edges", "program": "VASP 6.6.1, with our DFT code for the band edges and the permittivity, and pydefect 0.10.1 for the correction", "known_error": "Twenty-four acceptors' levels were 0.26 eV from measured ones on average, and mostly too deep, and localised holes were up to 0.8 eV too deep; formation energies were 0.5 eV off for Schottky and Frenkel pairs, nearly all in halides, and a like calculation of neutral oxygen vacancies was 0.8 eV off."}, "notes": ["Charges from +1 to −1 were calculated, in a supercell of 96 atoms whose images lie 10.4 Å apart. There, at one mean-value k-point, away from Γ, VASP relaxed eight defect structures with PBEsol, and then, with r²SCAN, the best at each charge that the defect held. A relaxation stops, often at its first step in the second functional, once it is predicted to gain under 4 meV more in the first or 8 meV in the second, and that gain is counted. One that runs out of steps may have up to 50 meV left. The size correction (after Kumagai and Oba) uses a static permittivity of 8.2 to 9.1 by axis.", "The remaining notes are on the crystal's structure and ground state.", "The gap of an oxide of Zn, Cd, In or tetravalent Sn in r²SCAN is often half the real one."], "caution": "Some of these results are doubtful; see the notes after them.", "values": {"host_band_gap_eV": 2.82, "stable_charges": [0, -1], "further_charges_may_be_stable": true, "transition_levels": [{"charges": "0/-1", "above_valence_band_eV": 0.57, "below_conduction_band_eV": 2.24}], "formation_energy_with_fermi_level_at_valence_band_top_eV": {"+1": 2.03, "0": 1.49, "-1": 2.07}, "formation_energy_with_fermi_level_in_mid_gap_eV": 0.66, "growth_for_these_energies": {"favours_the_defect": "most", "chemical_potentials_from_elements_at_0_K_eV": {"Li": -2.47, "Mg": -4.85}, "in_equilibrium_with": ["the phases into which the crystal would decompose, in its place", "O₂ gas at 1000 K and 1 bar", "solid ZnO from the Materials Project", "solid Li₁₀Zn₄O₉ from the Materials Project"]}, "unpaired_electrons": {"0": 1, "-1": 0}}, "structure": {"cell": {"a": 6.478, "c": 5.199}, "sites": [["Mg", "1a", 0, 0, 0], ["Zn", "1b", "1/3", "2/3", 0.4987], ["Zn", "3d", 0.5007, 0.4993, 0.998], ["Zn", "3d", 0.8332, 0.1668, 0.5005], ["O", "1a", 0, 0, 0.3792], ["O", "1b", "1/3", "2/3", 0.8799], ["O", "3d", 0.5001, 0.4999, 0.3796], ["O", "3d", 0.8342, 0.1658, 0.8809]], "relaxed_in": "r²SCAN", "starting_structure": "a calculated one from the Materials Project"}, "ground_state": {"method": "r²SCAN", "program": "our DFT code", "energy_above_hull_meV_per_atom": 12, "magnetic_order": "none"}, "notes_on_the_results": {"notes": ["Aligned by the mean electrostatic potential, HSE06's valence-band top lies 0.92 eV below r²SCAN's, and its conduction-band bottom 0.36 eV above r²SCAN's, whose gap is 1.54 eV with the supercell's settings. Unless it is said below, a deep level stays put while those edges move, so its depth changes by that edge's shift.", "At the level (0/−1) the hole is localised on a single O (one with 1 Li and 3 Zn neighbours), though it is at the point of spreading. Its energy is taken from the orbital that it empties, in the distorted cell with that orbital filled, since r²SCAN would spread it out, and moves with the valence-band top from r²SCAN to HSE06. In our tests holes that spread this far over their neighbours came out 0.2 to 0.3 eV too deep in a cell of the usual size. It isn't known whether the defect can turn positive, since no starting structure put a second hole into the first one's distortion.", "At a charge of −1, it has 4 O at 1.96 Å, where Mg had 4 O at 1.96 Å. At a charge of 0 the defect has the localised hole. 42% of its orbital is on one O, with 6% on one Zn nearby. The O's 3 bonds to Zn, of 1.93 Å, lengthen by 0.02 Å, and its bond to Li, of 1.95 Å, lengthens by 0.39 Å. The O moves 0.21 Å relative to those neighbours.", "At a charge of +1 it or the atoms near it can rearrange, but the best such structure that was found misses being stable by 0.54 eV where it comes nearest: it has 4 O at 1.85 to 1.92 Å, where Mg had 4 O at 1.96 Å, and lies 0.3 Å off the site, and 2 O atoms have moved 0.9 Å off their sites.", "These energies put the crystal 12 meV per atom above its competing phases of other formulas, which is within the functional's error, so it is taken as level with them, which narrows the chemical potentials' range or fixes them.", "The following capture's numbers are only for information, and aren't settled, since the carrier is loosely trapped, and in GaN such a one's emission came out 0.8 eV too low. At a charge of 0 the defect can capture an electron from the conduction-band bottom, which frees 2.24 eV. The atoms then move, by 1.6 amu^½ Å in mass-weighted distance, and give 0.58 eV to phonons, so the emission peaks at 1.66 eV. Of that relaxation, 0.23 eV is the correction for the cell's size, mostly for the ions' polarisation beyond it. The motion and its forces are only those within the cell. By the forces that set off that motion, the phonons' mean energy is 51 meV, and so the Huang–Rhys factor is 11. That makes the band 0.40 eV wide at half its height in the cold, and 0.46 eV at 300 K. The two states' parabolas cross 1.2 eV up, which is the classical barrier to capture without light. Any error in HSE06's gap passes into these energies.", "O₂ is taken as no richer than at 1000 K and 1 bar, and all else is at 0 K. With the Fermi level less than 0.75 eV below the conduction-band bottom its energy is below zero, so it would form until it had pushed the Fermi level back.", "Only the nearest neighbours are listed, so longer bonds may be left out. HSE06 often makes so wide a gap too narrow, by a few tenths of an eV or, in the widest, by over 2 eV, so levels may lie further from one edge or both than is given, and one just inside the true gap may be missed. The edges' error also passes into the formation energies of charged states, and of those with a shallow or localised carrier."]}, "run_times": {"this_property": ["Our DFT code, r²SCAN single point (16 atoms, 60 k-points): 10 s on 4 vCPUs (Intel Xeon 6975P-C).", "Our DFT code, HSE06 single point (16 atoms, 60 k-points): 25 s on 16 vCPUs (AMD EPYC).", "Our DFT code, r²SCAN single point with band energies (16 atoms, 150 k-points, bands at 4 k-points): 10 s on 4 vCPUs (AMD EPYC).", "Our DFT code, r²SCAN DFPT Γ-point phonons, permittivity and Born charges with their ground state (16 atoms, 150 k-points, further k-points of its own for the field's response): 1.8 min on 16 vCPUs (Intel Xeon).", "pydefect, finite-size charge corrections, 10 runs: 2 to 5 s each on 4 vCPUs (AMD EPYC), summing to 31 s.", "Its runs, timed or not, include those on the perfect crystal, and any on an element, but not those behind its hull of competing phases."]}}